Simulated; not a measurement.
{"material": "amorphous SiO₂/largely crystalline HfO₂ with an oxide layer of 50% Ce and 50% Cs, at 3.6×10¹⁴ cations/cm²", "family": "thinner and thicker dipole layers between amorphous silica and largely crystalline hafnia", "design": {"dopant": "Ce", "codopant": "Cs", "share": 50, "cations": 4}, "added_cations_1e14_per_cm2": {"Ce": 1.81, "Cs": 1.81}, "method": "Learned potentials made this structure. NEP89 quenched the two films, and PET-MAD relaxed them, and then, with every mass set to 25 u, melted the middle of the stack at 5000 K, held it at 3200 K for 4.5 ps, cooled it to 1400 K in 9 ps and then to 100 K, and relaxed it. r²SCAN at 500 eV (PAW, Γ point, dipole correction) then relaxed it for up to 12 steps, towards 0.12 eV/Å. Atoms tagged 0 stayed where the potentials put them, and those tagged 2 moved as one body. The undoped stacks' and crystalline oxides' values were calculated beforehand in the DFT code, with the same PAW files. A threshold shift is the vacuum step of a blank, which is the same stack with a layer of HfO₂, less this stack's. The blank's layer has as many cations as this one. What HSE06 adds to the blank is taken from a blank with eight. No cell was tested for whether bonds still join the silica to the hafnia.", "check_against_measurements": "At this dose the method failed its check. With La, Al and Y, mean shifts from the blank were 0.165 V off, where predicting no shift gives 0.166, though the three came out in the measured order. From the stack with no layer, which wasn't the check's zero, they were 0.05 V off. The measured values were interpolated or scaled from other doses, and the other elements and quantities are unchecked at this one. No measured shift was compared for Ce. No measured shift was compared for Cs.", "limits": "There is no silicon channel, gate metal or fixed charge, and the layer was put at the interface by hand. The potentials have no explicit long-range electrostatics. PET-MAD's energies favour large dipoles more than r²SCAN's do, so it probably exaggerates differences between layers. The slab's free faces can set its gap. The melt's height is fixed by an assumed volume for each oxide, which the added thickness mostly repeats.", "note": "This is one small glass. Its step scatters from glass to glass by 0.6 to 1.2 V, depending on the layer, so only the mean of many is a prediction. A state's shares are as the DFT code divides it among the atoms, and another division would give other shares.", "zero_of_the_shifts": "The blank only adds HfO₂ to HfO₂, which should shift nothing, yet its vacuum step lies 0.21 ± 0.05 V from that of the stack with no layer, for an unknown cause. So the zero of these shifts is unsure by about that much, and those from the blank were mostly more negative than the measured ones.", "threshold_shift_of_all_cells_V": {"mean": -0.886, "standard_error": 0.075, "cells": 119, "mean_from_the_stack_with_no_layer": -0.658}, "r2SCAN": {"vacuum_step_hafnia_less_silica_eV": -0.81, "slab_gap_eV": 1.307, "highest_filled_state_shares": {"O": 0.94, "Si": 0.05, "Hf": 0.0, "Ce": 0.0, "Cs": 0.01}, "lowest_empty_state_shares": {"O": 0.04, "Si": 0.0, "Hf": 0.01, "Ce": 0.95, "Cs": 0.0}, "threshold_shift_V": -1.084, "largest_force_left_eV_per_angstrom": 0.066, "dopants": {"Ce": {"effective_coordination_number": 4.61, "oxygen_bond_angstrom": 2.22, "share_of_its_oxygens_on_Si": 0.0, "share_of_its_oxygens_on_Hf": 1.0}, "Cs": {"effective_coordination_number": 9.07, "oxygen_bond_angstrom": 3.341, "share_of_its_oxygens_on_Si": 0.8, "share_of_its_oxygens_on_Hf": 0.3}}, "Si_O_Si_bridges": 44, "oxygens_on_one_Si": 8, "O_O_bonds": 0}, "structure_from_the_learned_potentials": {"cell_angstrom": [10.5, 10.5, 28.0], "elements": "O O O Si O Si O Si O O O Si Si O Si O Si O O Si O O O Si Si O O O Si Si O Si O Si O Si O Si O Si O O Si O Si O O O O Si O O O O O O O O O O Si O Si O Si O O O O O Si O O O O O Hf O Hf Hf Hf Hf O O O O Hf O O Hf O O Hf O O Hf O O Hf O O O Hf O O O O Hf O Hf Hf O O O Hf O Hf O Hf O Hf O O Hf O O O O O O O O O O Hf Hf O Hf O Hf O O Hf O O Ce O Cs O O Cs Ce O", "tags": "000101100101110000010110110111000110101010011011010010101100001101010001111121112211212122222212221121112121221222111212111222212112112122122112111111111", "positions_angstrom": [[5.747, 2.725, 7.491], [1.735, 3.892, 5.522], [0.318, 4.396, 7.669], [6.499, 2.86, 8.925], [6.294, 5.914, 7.351], [5.802, 3.843, 11.694], [1.622, 3.58, 9.951], [0.259, 4.372, 6.041], [9.318, 0.576, 5.26], [0.851, 6.385, 12.329], [5.131, 6.697, 5.255], [10.365, 6.648, 11.07], [0.946, 4.738, 9.152], [1.573, 0.847, 18.548], [8.843, 1.992, 5.921], [10.344, 5.91, 5.638], [7.461, 5.685, 8.453], [9.013, 8.357, 5.9], [1.593, 8.544, 7.624], [6.41, 9.177, 11.057], [6.5, 4.325, 5.3], [5.415, 9.005, 9.82], [8.291, 1.183, 11.922], [5.953, 2.95, 5.902], [1.614, 7.724, 9.054], [1.905, 8.564, 19.128], [3.918, 0.04, 8.487], [8.89, 6.85, 11.734], [3.472, 2.335, 15.73], [4.151, 8.933, 8.842], [9.634, 3.344, 5.431], [9.035, 6.769, 6.102], [1.346, 0.962, 8.293], [4.149, 4.514, 13.914], [6.303, 2.602, 12.658], [6.416, 5.857, 5.721], [0.37, 7.892, 10.109], [2.049, 9.017, 6.142], [7.235, 1.505, 9.441], [10.226, 0.905, 8.324], [7.136, 6.528, 9.763], [4.352, 7.884, 7.594], [3.193, 3.701, 6.25], [1.823, 6.143, 8.849], [7.366, 6.525, 11.359], [0.735, 9.336, 5.284], [2.914, 8.425, 9.762], [6.875, 5.052, 11.857], [9.304, 1.963, 7.49], [6.902, 1.083, 12.773], [8.743, 6.346, 7.675], [9.842, 10.011, 7.597], [10.197, 5.345, 10.111], [4.4, 3.028, 5.337], [7.843, 9.623, 10.412], [3.531, 5.275, 6.731], [5.545, 3.284, 10.19], [4.383, 4.237, 12.306], [7.236, 1.981, 5.586], [2.794, 10.474, 6.249], [9.833, 9.723, 5.997], [7.792, 6.409, 5.147], [8.284, 0.674, 10.368], [7.06, 0.923, 14.363], [3.943, 6.858, 6.357], [9.792, 0.909, 9.875], [7.516, 4.09, 8.77], [10.283, 6.171, 17.891], [2.828, 7.73, 5.544], [3.059, 2.506, 7.372], [2.815, 0.906, 7.602], [6.001, 10.433, 12.044], [5.078, 8.467, 19.128], [3.476, 3.292, 17.029], [5.533, 4.374, 14.745], [1.612, 8.824, 13.927], [0.195, 5.692, 22.423], [7.912, 5.583, 17.36], [2.606, 9.675, 15.389], [1.373, 7.144, 17.442], [1.946, 8.356, 21.318], [7.194, 5.693, 22.423], [2.371, 1.167, 15.661], [4.104, 9.791, 16.98], [7.195, 6.945, 20.839], [8.962, 7.143, 15.579], [8.944, 8.356, 21.321], [5.419, 5.666, 18.186], [7.192, 4.221, 21.035], [5.441, 3.105, 21.325], [0.193, 9.471, 21.035], [8.942, 4.545, 22.85], [7.195, 0.44, 22.429], [7.192, 1.694, 20.847], [0.87, 6.002, 15.536], [0.194, 0.44, 22.429], [5.448, 9.793, 22.85], [1.944, 4.543, 22.852], [7.059, 4.501, 18.72], [5.599, 0.717, 18.94], [7.197, 9.474, 21.032], [7.333, 10.454, 17.01], [0.254, 9.779, 18.728], [2.955, 6.128, 18.138], [5.439, 1.737, 22.801], [1.948, 3.435, 19.26], [1.942, 6.985, 22.79], [0.249, 2.509, 18.557], [5.444, 6.988, 22.792], [3.693, 5.692, 22.421], [5.701, 10.134, 15.745], [3.69, 4.219, 21.032], [8.942, 9.792, 22.853], [8.945, 1.735, 22.801], [6.806, 2.972, 15.267], [9.072, 8.636, 19.112], [1.774, 6.891, 14.032], [1.941, 1.733, 22.803], [9.611, 5.118, 16.242], [5.441, 4.547, 22.847], [4.608, 7.449, 17.554], [9.461, 0.851, 18.456], [6.499, 7.795, 11.897], [1.942, 3.102, 21.328], [0.194, 6.944, 20.837], [3.694, 6.945, 20.837], [1.946, 9.79, 22.848], [0.008, 3.433, 16.9], [8.946, 6.986, 22.795], [5.006, 1.704, 15.7], [4.282, 9.811, 14.388], [0.194, 1.692, 20.846], [0.538, 8.986, 16.922], [5.421, 3.383, 19.278], [8.942, 3.105, 21.326], [3.686, 4.345, 18.657], [3.691, 1.694, 20.845], [5.447, 8.356, 21.318], [2.915, 7.72, 16.1], [3.696, 0.44, 22.428], [3.698, 9.472, 21.034], [8.755, 3.201, 19.214], [7.459, 1.291, 18.495], [0.194, 4.22, 21.035], [3.493, 5.956, 13.966], [8.242, 7.942, 17.173], [8.463, 3.932, 14.948], [10.487, 3.375, 12.589], [3.192, 3.28, 14.402], [7.062, 2.911, 17.279], [2.934, 1.283, 11.331], [3.727, 0.077, 18.97], [6.055, 8.135, 16.287]]}, "structure_after_r2SCAN": {"cell_angstrom": [10.5, 10.5, 28.0], "elements": "O O O Si O Si O Si O O O Si Si O Si O Si O O Si O O O Si Si O O O Si Si O Si O Si O Si O Si O Si O O Si O Si O O O O Si O O O O O O O O O O Si O Si O Si O O O O O Si O O O O O Hf O Hf Hf Hf Hf O O O O Hf O O Hf O O Hf O O Hf O O Hf O O O Hf O O O O Hf O Hf Hf O O O Hf O Hf O Hf O Hf O O Hf O O O O O O O O O O Hf Hf O Hf O Hf O O Hf O O Ce O Cs O O Cs Ce O", "tags": "000101100101110000010110110111000110101010011011010010101100001101010001111121112211212122222212221121112121221222111212111222212112112122122112111111111", "positions_angstrom": [[5.747, 2.725, 7.491], [1.735, 3.892, 5.522], [0.318, 4.396, 7.669], [6.438, 2.919, 8.934], [6.294, 5.914, 7.351], [5.572, 4.062, 11.594], [1.53, 3.599, 9.97], [0.259, 4.372, 6.041], [9.318, 0.576, 5.26], [0.742, 6.456, 12.239], [5.131, 6.697, 5.255], [10.264, 6.706, 10.99], [0.889, 4.766, 9.16], [0.738, 1.272, 18.194], [8.843, 1.992, 5.921], [10.344, 5.91, 5.638], [7.461, 5.685, 8.453], [9.013, 8.357, 5.9], [1.593, 8.544, 7.624], [6.352, 9.266, 11.034], [6.5, 4.325, 5.3], [5.451, 9.011, 9.748], [8.066, 1.407, 11.911], [5.953, 2.95, 5.902], [1.6, 7.735, 9.056], [1.087, 9.043, 18.818], [3.918, 0.04, 8.487], [8.803, 6.922, 11.67], [2.905, 2.784, 15.366], [4.146, 8.934, 8.836], [9.634, 3.344, 5.431], [9.035, 6.769, 6.102], [1.346, 0.962, 8.293], [3.805, 4.979, 13.666], [5.909, 2.76, 12.56], [6.416, 5.857, 5.721], [0.309, 7.941, 10.036], [2.049, 9.017, 6.142], [7.135, 1.553, 9.446], [10.226, 0.905, 8.324], [7.085, 6.567, 9.724], [4.352, 7.884, 7.594], [3.193, 3.701, 6.25], [1.797, 6.15, 8.874], [7.272, 6.607, 11.325], [0.735, 9.336, 5.284], [2.913, 8.419, 9.76], [6.76, 5.143, 11.816], [9.304, 1.963, 7.49], [6.618, 1.274, 12.672], [8.743, 6.346, 7.675], [9.842, 10.011, 7.597], [10.108, 5.393, 10.047], [4.4, 3.028, 5.337], [7.821, 9.725, 10.494], [3.531, 5.275, 6.731], [5.415, 3.439, 10.098], [4.179, 4.668, 12.087], [7.236, 1.981, 5.586], [2.794, 10.474, 6.249], [9.833, 9.723, 5.997], [7.792, 6.409, 5.147], [8.212, 0.788, 10.395], [6.64, 1.139, 14.27], [3.943, 6.858, 6.357], [9.725, 0.966, 9.869], [7.516, 4.09, 8.77], [9.452, 6.686, 17.575], [2.828, 7.73, 5.544], [3.059, 2.506, 7.372], [2.815, 0.906, 7.602], [5.832, 10.548, 11.931], [4.236, 8.936, 18.851], [2.794, 3.638, 16.736], [5.135, 4.736, 14.542], [1.093, 9.154, 13.576], [-0.624, 6.186, 22.153], [7.187, 5.903, 17.018], [2.116, 10.166, 14.921], [0.582, 7.618, 17.182], [1.127, 8.85, 21.048], [6.375, 6.186, 22.153], [1.773, 1.651, 15.106], [3.386, 10.334, 16.637], [6.377, 7.439, 20.569], [8.216, 7.443, 15.206], [8.126, 8.85, 21.051], [4.664, 6.122, 17.927], [6.374, 4.715, 20.765], [4.623, 3.599, 21.055], [-0.625, 9.965, 20.765], [8.124, 5.038, 22.58], [6.377, 0.934, 22.159], [6.374, 2.188, 20.577], [0.235, 6.424, 15.32], [-0.624, 0.933, 22.159], [4.63, 10.287, 22.58], [1.126, 5.036, 22.583], [6.288, 4.925, 18.417], [4.765, 1.143, 18.731], [6.378, 9.967, 20.762], [6.585, 10.904, 16.873], [-0.621, 10.221, 18.503], [2.176, 6.544, 17.817], [4.62, 2.231, 22.532], [1.186, 3.86, 18.976], [1.124, 7.479, 22.521], [-0.545, 2.956, 18.321], [4.625, 7.481, 22.523], [2.874, 6.186, 22.151], [5.112, 10.515, 15.552], [2.872, 4.713, 20.763], [8.124, 10.285, 22.583], [8.127, 2.229, 22.532], [6.287, 3.24, 15.037], [8.208, 9.1, 18.888], [1.391, 7.252, 13.945], [1.123, 2.226, 22.534], [8.898, 5.527, 15.895], [4.623, 5.04, 22.577], [3.862, 7.874, 17.309], [8.641, 1.316, 18.267], [6.422, 7.883, 11.873], [1.123, 3.596, 21.058], [-0.625, 7.438, 20.568], [2.876, 7.439, 20.568], [1.128, 10.284, 22.578], [-0.679, 3.904, 16.683], [8.128, 7.479, 22.525], [4.41, 2.108, 15.34], [3.8, 10.201, 14.023], [-0.625, 2.186, 20.576], [-0.588, 9.301, 16.75], [4.631, 3.824, 18.994], [8.124, 3.598, 21.057], [2.905, 4.761, 18.352], [2.872, 2.187, 20.576], [4.628, 8.85, 21.049], [2.158, 8.256, 15.854], [2.878, 0.933, 22.158], [2.88, 9.966, 20.765], [7.971, 3.684, 18.963], [6.646, 1.737, 18.339], [-0.624, 4.713, 20.766], [3.189, 6.431, 13.848], [7.645, 8.278, 16.887], [7.947, 4.172, 14.67], [10.36, 3.47, 12.735], [2.733, 3.807, 14.082], [6.319, 3.294, 17.051], [2.789, 1.429, 11.266], [2.882, 0.554, 18.671], [5.361, 8.553, 16.103]]}, "run_times": ["melt and quench of 2 cells with the learned potential PET-MAD, 64 runs (153 atoms): 3,071 to 5,132 s each on 4 vCPUs (AMD EPYC, Intel Xeon).", "r²SCAN relaxation, 125 runs (153 atoms): 310 to 4,930 s each on 16 vCPUs (AMD EPYC, Intel Xeon).", "HSE06 single point, 4 runs (153 atoms): 398 to 984 s each on 16 vCPUs (AMD EPYC, Intel Xeon).", "r²SCAN relaxation, with no result as it passed its time limit: 21,604 s on 16 vCPUs (AMD EPYC)."]}